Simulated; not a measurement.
{"formula": "CaCoSi", "space_group": "P4/nmm", "property": "electron–phonon coupling and superconductivity", "method": {"name": "Harmonic phonons and their coupling to the electrons by linear response in r²SCAN, without spin–orbit coupling, and then the isotropic Eliashberg equations, with an assumed μ* of 0.13, the conventional value (arXiv:cond-mat/9604124), which we take at the phonons' root mean square energy", "program": "dft", "known_error": "In our tests on 39 superconductors it gave 0.3 to 5.5 times the measured transition temperature, and typically 1.3 times, on 20 its λ was typically 1.5 times the value inferred from experiment, and a few metals that hardly superconduct, or don't, got transitions of up to 12 K."}, "notes": ["The mesh of phonons stands for a supercell 12 Å wide. The electrons' smearing of 0.4 eV, with which the phonons were calculated, can hide a weak charge-density wave. For the sums over the Fermi surface, the phonons and their coupling were interpolated onto a much denser mesh.", "A transition temperature of zero means that none was found down to 0.1 K.", "The remaining notes are on the crystal's structure and ground state.", "r²SCAN puts the magnetic metals Cr, Fe and Co too low in energy beside many of their compounds, so one that has been made can seem unstable, most of all where that element is among its competing phases."], "caution": "Some of these results are doubtful; see the notes after them.", "structure": {"origin_choice": 2, "cell": {"a": 3.861, "c": 7.549}, "sites": [["Ca", "2c", 0.25, 0.25, 0.3159], ["Co", "2a", 0.75, 0.25, 0], ["Si", "2c", 0.25, 0.25, 0.845]], "relaxed_in": "r²SCAN+rVV10", "starting_structure": "a calculated one from the Materials Project"}, "values": {"electron_phonon_coupling_lambda": 0.27, "lambda_by_the_element_that_moves": {"Ca": 0.09, "Co": 0.1, "Si": 0.08}, "three_lowest_branches_share_of_lambda_percent": 46, "most_strongly_coupled_share_of_the_zone_that_gives_half_of_lambda_percent": 34, "superconducting_temperature_K": 0.0, "superconducting_temperature_at_other_mu_star_K": {"0.10": 0, "0.16": 0}, "superconducting_temperature_anisotropic_K": 0.0, "sommerfeld_coefficient_with_phonon_enhancement_mJ_per_K2_per_mol_of_formula_units": 4.0, "states_of_both_spins_at_fermi_level_per_eV_per_atom": 0.44, "plasma_energy_eV": 3.8, "root_mean_square_fermi_speed_1e6_m_per_s": 0.49, "coupling_weighted_logarithmic_mean_phonon_energy_meV": 15, "coupling_weighted_root_mean_square_phonon_energy_meV": 25, "lambda_times_mean_square_phonon_energy_meV2": 170, "phonon_energy_below_which_half_of_lambda_lies_meV": 20, "highest_phonon_energy_meV": 49}, "ground_state": {"method": "r²SCAN+rVV10", "program": "dft", "energy_above_hull_meV_per_atom": 19, "magnetic_order": "none"}, "notes_on_the_results": {"notes": ["The values aren't for the structure given, but for the one to which it relaxes again in r²SCAN without dispersion forces, where its volume is 2.0% larger.", "The density of states is averaged over much less than 0.1 eV, and a mean over that range differs from it.", "With an eighth of the points on the mesh for the Fermi surface, λ comes out 2% higher. The full mesh's density of states is within 3% of the converged one. The phonons' own mesh wasn't refined. At q = (0.5, 0, 0), q = (0.5, 0, 0.5), q = (0.5, 0.5, 0) and q = (0.5, 0.5, 0.5) in the reciprocal axes of the cell that is given, where a distortion would double the primitive cell, the phonons are merely interpolated, so an instability there could be missed."]}, "run_times": {"this_property": ["r²SCAN single point (6 atoms, 72 k-points): 5 s on 4 vCPUs (AMD EPYC).", "r²SCAN relaxation (6 atoms, 384 k-points, 7 steps): 17 s on 4 vCPUs (AMD EPYC).", "r²SCAN relaxation (6 atoms, 810 k-points, 6 steps): 9 s on 16 vCPUs (AMD EPYC).", "r²SCAN DFPT electron–phonon coupling with its ground state, Boltzmann resistivity and Eliashberg equations (6 atoms, 486 k-points, 18-point q-mesh, 9,216-point fine k- and q-mesh): 11 min on 60 vCPUs (Intel Xeon).", "Together these used 11 vCPU-hours."]}}